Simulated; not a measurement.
{"formula": "C16H13BrO", "space_group": "P-1", "property": "electric field gradients and quadrupole couplings", "method": {"name": "r²SCAN+rVV10", "program": "dft", "known_error": "In our tests on 74 crystals, 83 quadrupole couplings of various elements lay typically 10% from the measured ones, and within 25% four times in five, though small ones can be far off."}, "notes": ["The gradients are for atoms at rest. Vzz is the tensor's principal value of largest size. A coupling is the size of eQVzz/h, for the isotope's tabulated quadrupole moment Q (Stone, IAEA, INDC(NDS)-0833, 2021). A site's number counts its element's sites in the structure's order.", "Our tests had no ²H. Where water or a CH₃, NH₃ or NH₄ group turns, a measured coupling is an average, and can be far smaller.", "The remaining notes are on the crystal's structure and ground state.", "In a crystal of molecules, the gap in r²SCAN+rVV10 was typically 35 to 45% narrower than by G₀W₀ in our tests."], "structure": {"cell": {"a": 5.766, "b": 6.974, "c": 15.461, "alpha": 83.28, "beta": 86.89, "gamma": 88.92}, "sites": [["C", "2i", 0.0299, 0.2966, 0.4352], ["C", "2i", 0.0296, 0.3856, 0.1901], ["C", "2i", 0.0478, 0.6382, 0.6536], ["C", "2i", 0.1012, 0.3359, 0.2741], ["C", "2i", 0.0978, 0.7904, 0.4123], ["C", "2i", 0.1528, 0.7535, 0.4959], ["C", "2i", 0.1777, 0.8464, 0.2543], ["C", "2i", 0.1903, 0.5323, 0.8242], ["C", "2i", 0.255, 0.8532, 0.3384], ["C", "2i", 0.2722, 0.4798, 0.9143], ["C", "2i", 0.2674, 0.555, 0.6675], ["C", "2i", 0.3171, 0.9171, 0.1826], ["C", "2i", 0.3346, 0.5003, 0.7516], ["C", "2i", 0.3894, 0.0011, 0.7258], ["C", "2i", 0.4749, 0.9291, 0.3473], ["C", "2i", 0.4665, 0.0054, 0.8095], ["H", "2i", 0.0094, 0.7864, 0.2462], ["H", "2i", 0.0825, 0.2279, 0.602], ["H", "2i", 0.1439, 0.358, 0.1346], ["H", "2i", 0.1799, 0.5626, 0.9614], ["H", "2i", 0.2709, 0.2717, 0.2852], ["H", "2i", 0.2447, 0.3263, 0.9361], ["H", "2i", 0.2224, 0.9381, 0.7186], ["H", "2i", 0.331, 0.7605, 0.5144], ["H", "2i", 0.3876, 0.5329, 0.6131], ["H", "2i", 0.361, 0.9485, 0.8665], ["H", "2i", 0.4581, 0.5048, 0.9162], ["H", "2i", 0.4639, 0.0619, 0.5882], ["H", "2i", 0.5048, 0.4355, 0.7614], ["O", "2i", 0.2379, 0.2798, 0.4492], ["Br", "2i", 0.2016, 0.9134, 0.0698]], "relaxed_in": "r²SCAN+rVV10", "starting_structure": "a measured one from the Crystallography Open Database"}, "values": {"sites": {"C1": {"Vzz_1e21_V_per_m2": 4.51, "asymmetry": 0.18}, "C2": {"Vzz_1e21_V_per_m2": 2.61, "asymmetry": 0.25}, "C3": {"Vzz_1e21_V_per_m2": 2.43, "asymmetry": 0.31}, "C4": {"Vzz_1e21_V_per_m2": 3.51, "asymmetry": 0.08}, "C5": {"Vzz_1e21_V_per_m2": 3.87, "asymmetry": 0.38}, "C6": {"Vzz_1e21_V_per_m2": 2.55, "asymmetry": 0.44}, "C7": {"Vzz_1e21_V_per_m2": 2.65, "asymmetry": 0.14}, "C8": {"Vzz_1e21_V_per_m2": 3.41, "asymmetry": 0.28}, "C9": {"Vzz_1e21_V_per_m2": 2.81, "asymmetry": 0.21}, "C10": {"Vzz_1e21_V_per_m2": 0.65, "asymmetry": 0.24}, "C11": {"Vzz_1e21_V_per_m2": 3.45, "asymmetry": 0.08}, "C12": {"Vzz_1e21_V_per_m2": -3.53, "asymmetry": 0.7}, "C13": {"Vzz_1e21_V_per_m2": 2.8, "asymmetry": 0.1}, "C14": {"Vzz_1e21_V_per_m2": 3.15, "asymmetry": 0.13}, "C15": {"Vzz_1e21_V_per_m2": 3.04, "asymmetry": 0.11}, "C16": {"Vzz_1e21_V_per_m2": 2.59, "asymmetry": 0.22}, "H1": {"Vzz_1e21_V_per_m2": 2.82, "asymmetry": 0.07, "isotope": "2H", "quadrupole_coupling_size_MHz": 0.195, "highest_NQR_line_MHz": 0.15}, "H2": {"Vzz_1e21_V_per_m2": 2.77, "asymmetry": 0.04, "isotope": "2H", "quadrupole_coupling_size_MHz": 0.191, "highest_NQR_line_MHz": 0.145}, "H3": {"Vzz_1e21_V_per_m2": 2.87, "asymmetry": 0.07, "isotope": "2H", "quadrupole_coupling_size_MHz": 0.198, "highest_NQR_line_MHz": 0.152}, "H4": {"Vzz_1e21_V_per_m2": 2.8, "asymmetry": 0.03, "isotope": "2H", "quadrupole_coupling_size_MHz": 0.194, "highest_NQR_line_MHz": 0.147}, "H5": {"Vzz_1e21_V_per_m2": 2.84, "asymmetry": 0.04, "isotope": "2H", "quadrupole_coupling_size_MHz": 0.196, "highest_NQR_line_MHz": 0.149}, "H6": {"Vzz_1e21_V_per_m2": 2.75, "asymmetry": 0.02, "isotope": "2H", "quadrupole_coupling_size_MHz": 0.19, "highest_NQR_line_MHz": 0.144}, "H7": {"Vzz_1e21_V_per_m2": 2.84, "asymmetry": 0.05, "isotope": "2H", "quadrupole_coupling_size_MHz": 0.197, "highest_NQR_line_MHz": 0.15}, "H8": {"Vzz_1e21_V_per_m2": 2.78, "asymmetry": 0.08, "isotope": "2H", "quadrupole_coupling_size_MHz": 0.192, "highest_NQR_line_MHz": 0.148}, "H9": {"Vzz_1e21_V_per_m2": 2.81, "asymmetry": 0.07, "isotope": "2H", "quadrupole_coupling_size_MHz": 0.194, "highest_NQR_line_MHz": 0.149}, "H10": {"Vzz_1e21_V_per_m2": 2.89, "asymmetry": 0.06, "isotope": "2H", "quadrupole_coupling_size_MHz": 0.2, "highest_NQR_line_MHz": 0.153}, "H11": {"Vzz_1e21_V_per_m2": 2.81, "asymmetry": 0.04, "isotope": "2H", "quadrupole_coupling_size_MHz": 0.194, "highest_NQR_line_MHz": 0.148}, "H12": {"Vzz_1e21_V_per_m2": 2.83, "asymmetry": 0.07, "isotope": "2H", "quadrupole_coupling_size_MHz": 0.196, "highest_NQR_line_MHz": 0.151}, "H13": {"Vzz_1e21_V_per_m2": 2.85, "asymmetry": 0.06, "isotope": "2H", "quadrupole_coupling_size_MHz": 0.197, "highest_NQR_line_MHz": 0.151}, "O": {"Vzz_1e21_V_per_m2": -17.2, "asymmetry": 0.14, "isotope": "17O", "quadrupole_coupling_size_MHz": 10.7, "highest_NQR_line_MHz": 3.19}, "Br": {"Vzz_1e21_V_per_m2": 72.3, "asymmetry": 0.12, "Vzz_axis": "towards a neighbouring C", "isotope": "79Br", "quadrupole_coupling_size_MHz": 540, "highest_NQR_line_MHz": 271}}}, "ground_state": {"method": "r²SCAN+rVV10", "program": "dft", "energy_above_hull_meV_per_atom": 188, "magnetic_order": "none"}, "notes_on_the_results": {"notes": ["By Löwdin's projections, Br's p orbital along the axis of Vzz holds 1.21 electrons, and the two across it 1.94 each on average. These counts move charge from anions to cations, so they compare only between sites with like neighbours, and to about 0.03 electron. In our tests such counts followed large changes of a gradient, but not always those of about 10%.", "The remaining notes are on the crystal's structure and ground state.", "Its volume ends 7% smaller than in the measured structure from which it began. The calculation leaves out thermal and zero-point expansion."]}, "run_times": {"this_property": ["r²SCAN+rVV10 single point with electric field gradients (62 atoms, 72 k-points): 38 s on 16 vCPUs (Intel Xeon).", "r²SCAN+rVV10 single point (62 atoms, 72 k-points): 57 s on 16 vCPUs (Intel Xeon).", "Together these used 25 vCPU-minutes."]}}